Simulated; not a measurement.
{"formula": "Cs2O", "space_group": "R-3m", "property": "point defect", "of": {"defect": "O vacancy"}, "method": {"name": "HSE06 supercell at one k-point, with the atoms held where r²SCAN+rVV10 left them after a search in PBEsol, and corrected for its size", "program": "VASP 6.6.1, with our DFT code for the band gap and the permittivities, and pydefect 0.10.1 for the correction", "known_error": "Seven anion vacancies' levels were 0.5 eV from measured ones on average."}, "notes": ["Charges from +2 to 0 were calculated, in a supercell of 48 atoms whose images lie 11.5 Å apart. There, at one mean-value k-point, away from Γ, VASP relaxed five defect structures with PBEsol, and then, with r²SCAN+rVV10, the best at each charge that the defect held. A relaxation stops, often at its first step in the second functional, once it is predicted to gain under 4 meV more in the first or 8 meV in the second, and that gain is counted. One that runs out of steps may have up to 50 meV left. The size correction (after Kumagai and Oba) uses a static permittivity of 5.5 to 13.6 by axis.", "The remaining notes are on the crystal's structure and ground state.", "The gap in r²SCAN+rVV10 is typically 20 to 30% too narrow, by our tests."], "caution": "Some of these results are doubtful; see the notes after them.", "values": {"host_band_gap_eV": 2.26, "stable_charges": [2, 1, 0], "further_charges_may_be_stable": true, "transition_levels": [{"charges": "+2/+1", "above_valence_band_eV": 1.24, "below_conduction_band_eV": 1.02}, {"charges": "+1/0", "above_valence_band_eV": null, "below_conduction_band_eV": null}]}, "structure": {"cell": {"a": 4.132, "c": 19.421}, "sites": [["Cs", "6c", 0, 0, 0.2553], ["O", "3a", 0, 0, 0]], "relaxed_in": "r²SCAN+rVV10", "starting_structure": "a measured one from the Crystallography Open Database"}, "ground_state": {"method": "r²SCAN+rVV10", "program": "our DFT code", "energy_above_hull_meV_per_atom": 0, "magnetic_order": "none"}, "notes_on_the_results": {"notes": ["VASP then ran HSE06 on three of the defect's structures and on the perfect cell, with the atoms held. Those are the states that were stable in r²SCAN or might become so, and the hybrid hasn't tested any other charge. The valence-band top is the perfect cell's highest level, moved by r²SCAN's step from its k-point to the true top, and the gap of 2.3 eV is HSE06's by our DFT code.", "A carrier is widely spread in the hybrid. In so small a cell its exchange with itself and the size correction then make its level too deep, so that isn't settled.", "As the Fermi level rises through the gap, the defect's charge goes from +2 to +1, then 0. (+2/+1) lies 1.24 eV above the valence-band top and 1.02 eV below the conduction-band bottom. (+1/0) isn't settled, and came out 2.10 eV above the valence-band top and 0.16 eV below the conduction-band bottom. No negative state was found to be stable in the gap.", "Counting from the valence-band top, the study from r²SCAN+rVV10's energies, in the same gap, has (+2/+1) at 1.20 eV; (+1/0) not settled.", "At a charge of +2, its 6 nearest Cs (at first 2.83 Å away) move about 0.2 Å outwards. At a charge of +1, with one unpaired electron and 69% of the atoms' spin on six Cs, its 6 nearest Cs (at first 2.83 Å away) move about 0.2 Å outwards. At a charge of 0, its 6 nearest Cs (at first 2.83 Å away) move about 0.25 Å outwards.", "At a charge of 0 a carrier has a wide orbital, which in so small a cell gains up to 0.09 eV too much by exchange with itself, so it may be bound that much less.", "No run was made at a negative charge, since the search stops where PBEsol shows no level of the defect's own for more electrons, so such a state isn't ruled out."]}, "run_times": {"this_property": ["Our DFT code, r²SCAN single point, 2 runs (3 atoms): 4 s (108 k-points) and 6 s (500 k-points) on 4 vCPUs (AMD EPYC).", "Our DFT code, r²SCAN single point with band energies, 3 runs (3 atoms, 108 k-points): from 4 s (bands at 11 k-points) to 5 s (bands at 19 k-points) on 4 vCPUs (AMD EPYC), summing to 14 s.", "Our DFT code, HSE06 single point with band energies (3 atoms, 108 k-points, bands at 1 k-point): 6 s on 16 vCPUs (AMD EPYC).", "Our DFT code, r²SCAN single point with band energies (3 atoms, 196 k-points, bands at 4 k-points): 3 s on 4 vCPUs (AMD EPYC 9R45).", "Our DFT code, r²SCAN DFPT Γ-point phonons, permittivity and Born charges with their ground state (3 atoms, 196 k-points, further k-points of its own for the field's response): 29 s on 4 vCPUs (Intel Xeon Platinum 8488C).", "pydefect, finite-size charge corrections, 7 runs: 2 to 3 s each on 4 vCPUs (Intel Xeon), summing to 16 s.", "Its runs, timed or not, include those on the perfect crystal, and the semilocal search for the defect's structures."]}}